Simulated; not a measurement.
{"title": "HF breaking the last Si–Ge back bond of (*Ge)SiH(OH)₂, on Ge(111), with one H on each top Ge atom", "sort": "cleavage of the last back bond", "process": "chemical etching, by neutral molecules or atoms in a vacuum, with no ions, light or solvent", "equation": "(*Ge)SiH(OH)₂ + HF(g) → *GeH + SiHF(OH)₂(g)", "notation": "A star marks an atom that is bound to the rest of the solid, a dot a dangling bond, and (g) one molecule or atom in the gas.", "surface": "Ge(111), with one H on each top Ge atom. In place of one H, a further Si atom with H, OH and OH was bound to the surface.", "molecules": ["HF, hydrogen fluoride"], "series": [{"series": "A molecule breaks one of a surface atom's bonds (the proton's relay: none; the surface: Ge(111), with one H on each top Ge atom; the site: 1; the bond: to *Ge (a back bond); the atom's end groups: H(OH)₂; the atom's bonds to the solid: 1; the added atom: Si)", "what_changes": "the etchant", "here": "HF"}, {"series": "A molecule breaks one of a surface atom's bonds (the etchant: HF; the surface: Ge(111), with one H on each top Ge atom; the site: 1; the bond: to *Ge (a back bond); the atom's end groups: H(OH)₂; the atom's bonds to the solid: 1; the added atom: Si)", "what_changes": "the proton's relay", "here": "none"}, {"series": "A molecule breaks one of a surface atom's bonds (the etchant: HF; the proton's relay: none; the surface: Ge(111), with one H on each top Ge atom; the site: 1; the bond: to *Ge (a back bond); the atom's bonds to the solid: 1; the added atom: Si)", "what_changes": "the atom's end groups", "here": "H(OH)₂"}], "method": {"slab": "The slab was cut from the bulk crystal, with 3 bilayers and an H-capped back. The lowest bilayer and its H are held. For this record DFT relaxed all but the 27 held atoms of the slab's 77 (Ge₅₄SiH₂₀O₂), in a periodic cell of 12.00 by 12.00 Å at 120° (1.25 nm²) that is 27.5 Å high. The cell's sides and the held atoms' places were set beforehand, with our DFT code, another plane-wave PAW code.", "dft": "Plane-wave PAW DFT in VASP 6.6.1, with a cutoff of 500 eV, a 2×2 mesh of k-points shifted from Γ by 0.5 and 0.5 of a step, Gaussian smearing of 0.01 eV and a dipole correction. Each gas is one molecule in a box, at the same cutoff. The PAW datasets are VASP's F_GW_new, Ge_GW, Ge_d, H_GW, O_GW_new and Si, whose projectors are applied in real space on slabs. Of an element's two, the one with the d shell as valence is for its atoms in the bonds that the search named, those that leave, those bound to N, O or F before the step, and a gas's. Structures were converged on r²SCAN+rVV10's own forces, to 0.045 eV/Å unless a doubt says otherwise, by our optimiser, in which a learned potential only chooses the next point. Each energy is then a single point from a fresh start, with its total moment held at a whole number. Where a closed shell on a slab had orbitals that polarise easily, or a narrow gap, a start with opposed moments was tried too, and a triplet if that won, if the gap was narrow or, in r²SCAN+rVV10, if one atom had filled and empty levels close together. A molecule with a small gap was tried at other total moments. Other methods began from r²SCAN+rVV10's moments, and on a slab kept an open shell's total. The lowest state is given, and that search can miss a lower one. The values in HSE06-D3(BJ), rev-vdW-DF2 and RPBE are such single points on r²SCAN+rVV10's structures, and not those methods' own minima or saddles. RPBE has no dispersion term, so can put a state that dispersion binds, as it does a large adsorbed molecule, far too high. Short launches in RPBE start each run, seed its spins, and print the charges of r²SCAN+rVV10's orbitals, which they then hold still. Their energies and forces, of which VASP can warn, aren't used. HSE06's exact exchange is on VASP's coarser grid (PRECFOCK = Fast), which by an estimate puts about 1% of such cases off by 0.02 to 0.05 eV, or over 10% of a small value.", "search": "Paths were searched with the potential PET-MAD (PET-MAD-S 1.6, learned from r²SCAN without spin), with D3(BJ) added. From 1 choice of reacting atoms it relaxed 112 poses with the bonds half made, tried to climb from 16 of them to saddles, and drove the bonds from 10 other starts, and found 26 paths, repeats included. 5 of the lowest paths were then tried in DFT. The record gives one that runs downhill from the gas if there is one, and otherwise the lowest, preferring those without side reactions. Each saddle has a negative curvature in DFT, and was followed down on both sides. A lower path, or another reaction altogether, may exist. Any barrier between the gas and the path's start wasn't searched for in DFT. Beside those counts, a second search from 40 new starts, with another learned potential, offered DFT two further paths. The path that is given came from it. The lowest product was also sought by a second search, from new starts.", "clusters": "A value “on a cluster” is the slab's in HSE06-D3(BJ), plus the named method's less HSE06-D3(BJ)'s on H13FGe4O2Si, which is cut from each structure around the reacting atoms, with H on its 9 cut bonds. A gas is its own cluster. Those runs are PySCF's, all-electron and scalar-relativistic (X2C), with density fitting and no counterpoise correction. The functionals are in x2c-TZVPPall with added diffuse functions, and the VV10 and rVV10 terms are evaluated on densities that were converged without them. CCSD(T) is on restricted Hartree–Fock orbitals in x2c-TZVPPall, with a frozen core, and without the empty natural orbitals that MP2 and HSE06 hardly fill. MP2 adds those orbitals and the step to x2c-QZVPPall with diffuse functions, without extrapolating. Whatever the cluster leaves out, such as most of a molecule's binding by dispersion, stays the hybrid's. As a test of the cut, the change from r²SCAN+rVV10 to HSE06-D3(BJ) in the barrier differs by 0.00 eV between cluster and slab, or 0% of that value. In six steps of deposition, ωB97M-V's values on a cluster lay a mean 0.07 eV (6%) from its values on the whole slab in our DFT code, mostly binding more, and 0.19 eV (25%) for one adsorption.", "zero_point_terms": "They are harmonic, from the vibrations of 12 atoms at and around the reacting bonds, with all the others held. DFT's are from central differences of 0.03 Å, which soften the turning of an X–H, so that a free H₂'s or HF's reads up to about 200i cm⁻¹. "}, "known_errors": ["Where 17 saddles from the same search were set against experiments, mostly for small molecules on silicon and metals, r²SCAN+rVV10's energy from the gas was off by 0.38 eV on average (70% of their mean size), and too low in 16. Against seven measured activation energies of eliminations from silanes, halodisilanes and germanes in the gas, r²SCAN+rVV10 with zero-point terms was off by 0.18 eV on average (8%), and missed our mark on the changes between like reactions (0.28 eV off, or about 100% of their mean size). On those molecules ωB97M-V (7%) and CCSD(T) (5%) met our marks. The highest step of one atom's removal didn't predict the measured activation energies of eight whole etches of Si and SiO₂, and missed our mark. Three of those, all by halogens or their atoms, had a stage for which no path to a stable product was found, and the other five were off by 0.8 eV on average (about 80%). These checks, and any counts of repeated searches, are from calculations in our DFT code, another code. The quickest 26 of 28 steps that were searched afresh in both codes had the same sort of outcome, though in one a search found only a part of the path. Their r²SCAN+rVV10 barriers and other energies differed by a mean 0.018 eV (under 2%), and by at most 0.05 eV but for two reaction energies (0.13 and 0.28 eV), whose searches probably found different products. The other 2 weren't compared.", "In a random 44 steps with a whole barrier, a harder search from another seed moved that by a mean 0.04 eV (3%), and lowered no highest saddle by over 0.05 eV, but in two it found only a barrier 0.3 or 0.5 eV (5 or 48%) higher. Of eight with a partial or stray path, it lowered one by 1.05 eV (75% of those barriers' mean). Of 11 with no barrier, it gave a saddle in one. ", "Energies are electronic ones, extrapolated to no smearing, with no zero-point, thermal or entropy terms and no spin–orbit coupling. They hold for this slab and coverage, and the slab's size wasn't varied for this case."], "reacting_bonds": {"mechanism_searched": "The reacting Si atom gains F, and the Ge atom from which it parts gains H.", "site_and_mechanism": "directly", "bonds_to_form": ["Si72–F78", "Ge46–H79"], "bonds_to_break": ["F78–H79", "Si72–Ge46"]}, "outcome": "One saddle was found on the path.", "values": [{"quantity": "barrier", "definition": "The energy of the saddle less that of the adsorbed complex. The path itself starts 0.20 eV above the latter, and no barrier between those two was calculated.", "eV": {"r²SCAN+rVV10": 1.44, "CCSD(T) on a cluster": 1.75, "HSE06-D3(BJ)": 1.6, "rev-vdW-DF2": 1.35, "RPBE": 1.37, "ωB97M-V on a cluster": 1.63}, "agreement": "The slab's 3 methods with dispersion span 0.25 eV, or 17% of r²SCAN+rVV10's value.", "zero_point_term_to_add_eV": {"r²SCAN+rVV10": -0.12}}, {"quantity": "saddle's energy from the gas", "definition": "The energy of the saddle less that of the reactants apart. It's negative where the saddle lies below the gas's level.", "eV": {"r²SCAN+rVV10": 0.94, "CCSD(T) on a cluster": 1.35, "HSE06-D3(BJ)": 1.16, "rev-vdW-DF2": 0.9, "RPBE": 1.16, "ωB97M-V on a cluster": 1.2}, "agreement": "The slab's 3 methods with dispersion agree on the sign, and span 0.26 eV, or 28% of r²SCAN+rVV10's value. RPBE, without dispersion, has the same sign as r²SCAN+rVV10.", "zero_point_term_to_add_eV": {"r²SCAN+rVV10": -0.02}}, {"quantity": "reverse barrier", "definition": "The energy of the saddle less that of the path's end.", "eV": {"r²SCAN+rVV10": 2.35, "CCSD(T) on a cluster": 2.75, "HSE06-D3(BJ)": 2.37, "rev-vdW-DF2": 2.15, "RPBE": 2.43, "ωB97M-V on a cluster": 2.62}, "agreement": "The slab's 3 methods with dispersion span 0.22 eV, or 9% of r²SCAN+rVV10's value.", "zero_point_term_to_add_eV": {"r²SCAN+rVV10": -0.04}}, {"quantity": "adsorption energy", "definition": "The energy of the adsorbed complex less that of the reactants apart. It's negative where the gas binds, before it reacts. Only places near the reacting sites were searched.", "eV": {"r²SCAN+rVV10": -0.5, "CCSD(T) on a cluster": -0.4, "HSE06-D3(BJ)": -0.44, "rev-vdW-DF2": -0.45, "RPBE": -0.21, "ωB97M-V on a cluster": -0.43}, "agreement": "The slab's 3 methods with dispersion agree on the sign, and span 0.06 eV, or 12% of r²SCAN+rVV10's value. RPBE, without dispersion, has the same sign as r²SCAN+rVV10.", "zero_point_term_to_add_eV": {"r²SCAN+rVV10": 0.1}}, {"quantity": "reaction energy", "definition": "The energy of the products apart less that of the reactants apart. It's negative where the step releases energy. The surface after was relaxed from this path's end, and may not be in its lowest form.", "eV": {"r²SCAN+rVV10": -1.24, "CCSD(T) on a cluster": -1.2, "HSE06-D3(BJ)": -0.99, "rev-vdW-DF2": -1.08, "RPBE": -1.39, "ωB97M-V on a cluster": -1.21}, "agreement": "The slab's 3 methods with dispersion agree on the sign, and span 0.25 eV, or 20% of r²SCAN+rVV10's value. RPBE, without dispersion, has the same sign as r²SCAN+rVV10.", "zero_point_term_to_add_eV": {"r²SCAN+rVV10": 0.01}}, {"quantity": "reaction energy before anything leaves", "definition": "The energy of the path's end less that of the reactants apart.", "eV": {"r²SCAN+rVV10": -1.42, "CCSD(T) on a cluster": -1.4, "HSE06-D3(BJ)": -1.22, "rev-vdW-DF2": -1.25, "RPBE": -1.27, "ωB97M-V on a cluster": -1.42}, "agreement": "The slab's 3 methods with dispersion agree on the sign, and span 0.20 eV, or 14% of r²SCAN+rVV10's value. RPBE, without dispersion, has the same sign as r²SCAN+rVV10.", "zero_point_term_to_add_eV": {"r²SCAN+rVV10": 0.02}}, {"quantity": "desorption energy of what leaves", "definition": "The energy of the products apart less that of the path's end. It includes the surface's relaxation afterwards, and no barrier to it was searched for.", "eV": {"r²SCAN+rVV10": 0.17, "CCSD(T) on a cluster": 0.2, "HSE06-D3(BJ)": 0.23, "rev-vdW-DF2": 0.17, "RPBE": -0.12, "ωB97M-V on a cluster": 0.21}, "agreement": "The slab's 3 methods with dispersion agree on the sign, and span 0.06 eV, or 35% of r²SCAN+rVV10's value. RPBE, without dispersion, has the opposite sign to r²SCAN+rVV10.", "zero_point_term_to_add_eV": {"r²SCAN+rVV10": -0.01}}], "rate_constants": {"about": "log₁₀ of rates in s⁻¹ over one saddle at one site, by harmonic transition-state theory. Each takes its method's energies, and r²SCAN+rVV10's quantum vibrations of the atoms that the zero-point terms cover, with those under 50 cm⁻¹ raised to that. The spread is that of the methods with dispersion. It isn't the whole error, since tunnelling, other paths, anharmonic motion and the other atoms' entropy are left out. None is given where a barrier is too low for the theory, or from a molecule that the method binds by under 3kT. They haven't been checked against measurements, and aren't rates of growth or etching.", "tables": [{"of": "From the gas over the saddle. It's for a free site and an ideal gas at 1 Torr, and holds while adsorbed molecules mostly desorb again. None is given where they would mostly fill the site.", "rates": [{"celsius": 25, "log10_per_second": {"r²SCAN+rVV10": -12.5, "CCSD(T) on a cluster": -19.4, "HSE06-D3(BJ)": -16.2, "rev-vdW-DF2": -11.9, "RPBE": -16.2, "ωB97M-V on a cluster": -16.9}, "spread_in_decades": 7.5}, {"celsius": 250, "log10_per_second": {"r²SCAN+rVV10": -6.0, "CCSD(T) on a cluster": -10.0, "HSE06-D3(BJ)": -8.1, "rev-vdW-DF2": -5.7, "RPBE": -8.1, "ωB97M-V on a cluster": -8.5}, "spread_in_decades": 4.3}, {"celsius": 600, "log10_per_second": {"r²SCAN+rVV10": -2.5, "CCSD(T) on a cluster": -4.9, "HSE06-D3(BJ)": -3.8, "rev-vdW-DF2": -2.3, "RPBE": -3.8, "ωB97M-V on a cluster": -4.0}, "spread_in_decades": 2.6}]}, {"of": "From the adsorbed complex over the saddle. The molecule can desorb instead, so this doesn't rank gases by how readily they react.", "rates": [{"celsius": 25, "log10_per_second": {"r²SCAN+rVV10": -9.8, "CCSD(T) on a cluster": -15.0, "HSE06-D3(BJ)": -12.5, "rev-vdW-DF2": -8.3, "RPBE": -8.6, "ωB97M-V on a cluster": -13.1}, "spread_in_decades": 6.7}, {"celsius": 250, "log10_per_second": {"r²SCAN+rVV10": -0.2, "CCSD(T) on a cluster": -3.1, "HSE06-D3(BJ)": -1.7, "rev-vdW-DF2": 0.7, "RPBE": null, "ωB97M-V on a cluster": -2.0}, "spread_in_decades": 3.8}, {"celsius": 600, "log10_per_second": {"r²SCAN+rVV10": 5.0, "CCSD(T) on a cluster": 3.2, "HSE06-D3(BJ)": 4.1, "rev-vdW-DF2": 5.5, "RPBE": null, "ωB97M-V on a cluster": 3.9}, "spread_in_decades": 2.3}]}, {"of": "Backwards from the path's end over the saddle. The molecule can desorb instead, so this doesn't rank gases by how readily they react.", "rates": [{"celsius": 25, "log10_per_second": {"r²SCAN+rVV10": -27.7, "CCSD(T) on a cluster": -34.4, "HSE06-D3(BJ)": -28.1, "rev-vdW-DF2": -24.3, "RPBE": null, "ωB97M-V on a cluster": -32.2}, "spread_in_decades": 10.1}, {"celsius": 250, "log10_per_second": {"r²SCAN+rVV10": -11.0, "CCSD(T) on a cluster": -14.8, "HSE06-D3(BJ)": -11.2, "rev-vdW-DF2": -9.0, "RPBE": null, "ωB97M-V on a cluster": -13.5}, "spread_in_decades": 5.8}]}]}, "notes": ["A separate search over sites and conformers found no product of this equation alone that lies more than 0.05 eV below this path's."], "states": {"about": "All of these are r²SCAN+rVV10's, unless a key names another method. An atom's number is its place in the cell, and a bonded neighbour is any atom within about 1.3 times the sum of the covalent radii, which at a saddle can be a mere contact. Energies count from the surface before the step, with any arriving gas far away. An imaginary wavenumber is from DFT's curvature along a direction that the optimiser's model gave, so its size is roughly a lower limit. Stiff vibrations are the harmonic ones above 1300 cm⁻¹, of the atoms around the reacting bonds alone. A slab's gap and edges are those of the whole thin slab at its k-points, surface states and underside included, so they aren't the material's own. Those points omit Γ, so they can overstate even the slab's gap, and serve only to compare states. Where a molecule has no bound empty level, its LUMO is a state of its box. The dipole is the whole cell's, and is positive where its positive end is on top. Bader's charges are left out where their basins were doubtful, and on a slab with covalent bonds between like atoms, where their signs can mislead. Hirshfeld's are on another scale, and are usually several times smaller. ", "in_order": [{"state": "the surface before the step", "is": "a minimum", "lengths_Å": {"Si72–Ge46": 2.39}, "stiff_vibrations_per_cm": [2211, 3758, 3774], "bonded_neighbours_Å": {"Ge46": "Si72 2.39, Ge39 2.44, Ge37 2.44, Ge40 2.45", "Si72": "H73 1.48, O74 1.63, O76 1.64, Ge46 2.39"}, "hirshfeld_charges_e": {"Ge46": -0.02, "Si72": 0.38}, "gap_eV": {"r²SCAN+rVV10": 1.48, "HSE06-D3(BJ)": 1.82}, "band_edges_from_the_vacuum_eV": {"r²SCAN+rVV10": {"highest_filled": -5.02, "lowest_empty": -3.53}, "HSE06-D3(BJ)": {"highest_filled": -5.21, "lowest_empty": -3.4}}, "dipole_e_Å": -0.23}, {"state": "the arriving gas", "is": "a molecule of HF", "lengths_Å": {"F78–H79": 0.92}, "stiff_vibrations_per_cm": [4055], "bonded_neighbours_Å": {"F78": "H79 0.92", "H79": "F78 0.92"}, "hirshfeld_charges_e": {"F78": -0.22, "H79": 0.22}, "homo_lumo_gap_eV": {"r²SCAN+rVV10": 9.72, "HSE06-D3(BJ)": 10.73}}, {"state": "the adsorbed complex", "is": "a minimum off the path, the lowest that was found with the gas whole, which may lie at another site", "energy_eV": -0.5, "lengths_Å": {"F78–H79": 0.95, "H79–O76": 1.66, "F78–H75": 2.01}, "stiff_vibrations_per_cm": [2215, 3383, 3706, 3726], "bonded_neighbours_Å": {"H75": "O74 0.97", "O76": "H77 0.97, Si72 1.67", "F78": "H79 0.95", "H79": "F78 0.95"}, "hirshfeld_charges_e": {"H75": 0.14, "O76": -0.24, "F78": -0.2, "H79": 0.13}, "gap_eV": {"r²SCAN+rVV10": 1.48, "HSE06-D3(BJ)": 1.82}, "dipole_e_Å": -0.23}, {"state": "the path's start", "is": "a minimum", "energy_eV": -0.3, "lengths_Å": {"Si72–F78": 3.24, "Ge46–H79": 4.14, "F78–H79": 0.95, "Si72–Ge46": 2.4}}, {"state": "the saddle", "is": "a saddle", "energy_eV": 0.94, "lengths_Å": {"Si72–F78": 2.08, "Ge46–H79": 1.78, "F78–H79": 1.25, "Si72–Ge46": 2.75}, "angles_deg": {"H79–F78–Si72": 60, "Ge46–Si72–F78": 77, "F78–H79–Ge46": 176, "Si72–Ge46–H79": 40}, "imaginary_wavenumber_per_cm": 853, "stiff_vibrations_per_cm": [1402, 2233, 3826, 3828], "bonded_neighbours_Å": {"Ge46": "H79 1.78, Ge40 2.44, Ge39 2.44, Ge37 2.45, Si72 2.75", "Si72": "H73 1.48, H79 1.80, O74 1.63, O76 1.63, F78 2.08, Ge46 2.75", "F78": "H79 1.25, Si72 2.08", "H79": "F78 1.25, Ge46 1.78, Si72 1.80"}, "hirshfeld_charges_e": {"Ge46": 0.02, "Si72": 0.43, "F78": -0.21, "H79": 0.02}, "gap_eV": {"r²SCAN+rVV10": 1.49, "HSE06-D3(BJ)": 1.82}, "dipole_e_Å": -0.09}, {"state": "the path's end", "is": "a minimum", "energy_eV": -1.42, "lengths_Å": {"Si72–F78": 1.59, "Ge46–H79": 1.54, "F78–H79": 2.83, "Si72–Ge46": 4.28}, "stiff_vibrations_per_cm": [2063, 2306, 3851, 3865], "bonded_neighbours_Å": {"Ge46": "H79 1.54, Ge39 2.44, Ge37 2.44, Ge40 2.44", "Si72": "H73 1.47, F78 1.59, O76 1.62, O74 1.63", "F78": "Si72 1.59", "H79": "Ge46 1.54"}, "hirshfeld_charges_e": {"Ge46": 0.06, "Si72": 0.52, "F78": -0.19, "H79": -0.06}, "gap_eV": {"r²SCAN+rVV10": 1.48, "HSE06-D3(BJ)": 1.82}, "dipole_e_Å": 0.24}, {"state": "the surface after the step", "is": "a minimum", "lengths_Å": {"Ge46–H79": 1.54}, "stiff_vibrations_per_cm": [2037], "bonded_neighbours_Å": {"Ge46": "H79 1.54, Ge39 2.44, Ge40 2.44, Ge37 2.44", "H79": "Ge46 1.54"}, "hirshfeld_charges_e": {"Ge46": 0.05, "H79": -0.06}, "gap_eV": {"r²SCAN+rVV10": 1.49, "HSE06-D3(BJ)": 1.82}, "band_edges_from_the_vacuum_eV": {"r²SCAN+rVV10": {"highest_filled": -4.69, "lowest_empty": -3.21}, "HSE06-D3(BJ)": {"highest_filled": -4.88, "lowest_empty": -3.06}}, "dipole_e_Å": 0.0}, {"state": "the leaving gas", "is": "a molecule of SiH₃O₂F", "lengths_Å": {"Si72–F78": 1.59}, "stiff_vibrations_per_cm": [2311, 3859, 3863], "bonded_neighbours_Å": {"Si72": "H73 1.46, F78 1.59, O74 1.62, O76 1.63", "F78": "Si72 1.59"}, "hirshfeld_charges_e": {"Si72": 0.53, "F78": -0.21}, "homo_lumo_gap_eV": {"r²SCAN+rVV10": 8.01, "HSE06-D3(BJ)": 8.62}}]}, "structures": {"about": "Positions in Å of the reacting groups and the atoms that hold them, with the vacuum along +z. The minima and saddles are r²SCAN+rVV10's. The slab is periodic in its plane, so two bonded atoms may be printed a cell apart.", "the path's start": "Ge37 2.02 8.07 14.07; Ge39 4.01 4.64 14.05; Ge40 5.99 8.06 14.09; Ge46 3.99 6.92 14.93; Si72 3.90 6.65 17.31; H73 2.87 5.63 17.59; O74 5.32 6.05 17.84; H75 6.07 6.66 17.82; O76 3.42 8.03 18.06; H77 4.13 8.64 18.28; F78 6.21 8.82 17.99; H79 6.25 9.46 17.29", "the saddle": "Ge37 2.00 8.08 14.05; Ge39 4.00 4.59 14.08; Ge40 6.01 8.09 14.05; Ge46 4.01 6.92 14.82; Si72 3.99 6.27 17.49; H73 4.03 4.86 17.05; O74 5.41 6.39 18.27; H75 5.66 7.29 18.53; O76 2.52 6.35 18.18; H77 2.22 7.23 18.42; F78 3.96 8.35 17.50; H79 4.00 7.72 16.41", "the path's end": "Ge37 2.00 8.08 14.04; Ge39 4.00 4.62 14.05; Ge40 6.00 8.08 14.10; Ge46 3.99 6.92 14.84; Si72 5.66 6.83 18.78; H73 5.87 5.64 17.95; O74 6.58 6.89 20.12; H75 7.52 7.06 20.03; O76 4.11 6.85 19.25; H77 3.88 7.31 20.06; F78 6.00 8.09 17.87; H79 3.92 6.90 16.38"}, "run_times": ["relaxations with the learned potential PET-MAD and D3(BJ) (77 atoms): 75 s on 8 vCPUs (AMD EPYC).", "search for the step's paths with the learned potential PET-MAD and D3(BJ) (79 atoms): 497 s on 16 vCPUs (Intel Xeon).", "starts for a second search with the learned potential PET-MAD and D3(BJ) (79 atoms): 276 s on 8 vCPUs (AMD EPYC).", "searches for saddles and their ends with a learned potential, and not DFT (79 atoms): 32 s on one shared H100.", "single points on a second search's paths with the learned potential PET-MAD and D3(BJ) (79 atoms): 120 s on 4 vCPUs (AMD EPYC).", "search for the lowest product with the learned potential PET-MAD and D3(BJ) (79 atoms): 84 s on 16 vCPUs (Intel Xeon).", "first guesses at the step's saddles with the learned potential PET-MAD and D3(BJ) (79 atoms): 324 s on 16 vCPUs (AMD EPYC).", "relaxations with a learned potential, and not DFT (72 atoms): 14 s on one shared H100.", "checks of the proposed structures with the learned potential PET-MAD and D3(BJ) (79 atoms): 58 s on 8 vCPUs (AMD EPYC).", "single points of a molecule or a capped cluster in HSE06-D3(BJ), ωB97M-V, r²SCAN+rVV10, in a triple-zeta basis, in PySCF, 4 runs (2 to 19 atoms): 10 to 193 s each on 8 vCPUs (AMD EPYC, Intel Xeon).", "CCSD(T) of a molecule or a capped cluster in a triple-zeta basis, with MP2 in a quadruple-zeta one, in PySCF, 2 runs (14 to 19 atoms): 399 to 2,258 s each on 16 vCPUs (AMD EPYC).", "CCSD(T) of a molecule or a capped cluster in a triple-zeta basis, with MP2 in a quadruple-zeta one, in PySCF, 2 runs (2 to 7 atoms): 10 to 24 s each on 8 vCPUs (AMD EPYC, Intel Xeon).", "single points of a molecule or a capped cluster in HSE06-D3(BJ), ωB97M-V, r²SCAN+rVV10, in a triple-zeta basis, in PySCF, 3 runs (21 atoms): 134 to 159 s each on 16 vCPUs (AMD EPYC, Intel Xeon).", "CCSD(T) of a molecule or a capped cluster in a triple-zeta basis, with MP2 in a quadruple-zeta one, in PySCF, in which at least one calculation stopped for want of memory, 3 runs (21 atoms): 62 to 86 s each on 16 vCPUs (AMD EPYC, Intel Xeon).", "CCSD(T) of a molecule or a capped cluster in a triple-zeta basis, with MP2 in a quadruple-zeta one, in PySCF, 3 runs (21 atoms): 1,734 to 2,154 s each on 32 vCPUs (AMD EPYC, Intel Xeon)."]}